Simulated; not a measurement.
{"formula": "CsBrCl", "space_group": "I4/mmm", "property": "Bader charges", "method": {"name": "r²SCAN+rVV10, with Bader's analysis of the density", "program": "our DFT code", "known_error": "In our tests on over 100 crystals, our DFT code's and VASP's mean charges of an element differed by 0.01 e in the median, and by about 0.3 e at most, in perchlorates, where our DFT code's match a calculation with all the electrons."}, "notes": ["A Bader charge is not an oxidation state: in a salt it's usually smaller, and in an alloy it also counts how the atoms share the space.", "Our own script averages the atoms' charges, and gives any maximum of the density on a bond between two like atoms of a non-metal or metalloid to those atoms.", "The remaining notes are on the crystal's structure and ground state.", "The gap of a halide in r²SCAN+rVV10 is typically 25 to 35% too narrow, by our tests."], "structure": {"cell": {"a": 4.718, "c": 21.381}, "sites": [["Cs", "4e", 0, 0, 0.1513], ["Br", "4e", 0, 0, 0.4427], ["Cl", "4e", 0, 0, 0.3108]], "relaxed_in": "r²SCAN+rVV10", "starting_structure": "a calculated one from the Alexandria database"}, "values": {"mean_charges_e": {"Cs": 0.86, "Br": -0.16, "Cl": -0.7}, "mean_basin_volumes_Å3": {"Cs": 38.3, "Br": 38.6, "Cl": 34.8}}, "ground_state": {"method": "r²SCAN+rVV10", "program": "our DFT code", "energy_above_hull_meV_per_atom": 25, "magnetic_order": "none"}, "notes_on_the_results": {"notes": ["The basins leave out 6% of the cell, where the density is under 0.001 electrons per bohr³.", "The remaining notes are on the crystal's structure and ground state.", "The crystal's relaxation began in space group C2/m with 6 atoms in the primitive cell, and ended within 0.03 Å of the higher symmetry of space group I4/mmm."]}, "run_times": {"this_property": ["Our DFT code, r²SCAN+rVV10 single point with Bader charges (6 atoms, 160 k-points): 32 s on 4 vCPUs (Intel Xeon)."]}}